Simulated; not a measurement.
{"formula": "CuIn5Se8", "space_group": "P-42m", "property": "band gap under pressure", "method": {"name": "r²SCAN+rVV10, from cells of slightly less and more volume with the shape and atoms relaxed, at 0 K", "program": "dft", "known_error": "In our tests of r²SCAN on nine mostly stiff crystals without moments, the gap's dE/d ln V was on average 1.0 eV from the measured one and its dE/dP 7 meV per GPa, though a soft crystal's error per GPa can be many times that."}, "notes": ["The remaining notes are on the crystal's structure and ground state.", "r²SCAN+rVV10 puts Cu's and Ag's filled d levels too high, so such a compound's gap is typically 0.6 to 1.1 eV too narrow, and can close."], "values": {"gap_slope_with_pressure_meV_per_GPa": 36.8, "gap_slope_with_log_volume_eV": -1.36, "least_direct_gap_slope_with_log_volume_eV": -1.36, "hydrostatic_bulk_modulus_GPa": 36.9}, "structure": {"cell": {"a": 5.78, "c": 11.51}, "sites": [["Cu", "1a", 0, 0, 0], ["In", "1b", 0.5, 0.5, 0.5], ["In", "4m", 0, 0.5, 0.2378], ["Se", "4n", 0.2263, 0.2263, 0.3842], ["Se", "4n", 0.2583, 0.2583, 0.8963]], "relaxed_in": "r²SCAN+rVV10", "starting_structure": "a calculated one from the Materials Project"}, "ground_state": {"method": "r²SCAN+rVV10", "program": "dft", "energy_above_hull_meV_per_atom": 1, "band_gap_eV": 0.48, "magnetic_order": "none"}, "notes_on_the_results": {"notes": ["With 2% less and more volume (steps of 0.02 in ln V), and the shape and atoms relaxed, the pressure changes by +0.78 and −0.70 GPa, which is a bulk modulus of 36.9 GPa. Each 1% of volume changes a by 0.32% and c by 0.35%.", "The r²SCAN+rVV10 gap changes by +27 meV when squeezed and by −27 meV when stretched, so dE/d ln V is −1.36 eV and dE/dP is 36.8 meV per GPa.", "The gap stays direct, so the least direct gap has nearly the same slope."]}, "run_times": {"this_property": ["r²SCAN+rVV10 relaxation in a fixed cell, 5 runs (14 atoms, 100 k-points): from 13 s (1 step) to 32 s (4 steps) on 16 vCPUs (AMD EPYC), summing to 2.0 min.", "r²SCAN+rVV10 single point with band energies, 3 runs (14 atoms, 64 k-points, bands at 46 k-points): 17 to 19 s each on 16 vCPUs (AMD EPYC), summing to 55 s.", "Together these used 47 vCPU-minutes."]}}